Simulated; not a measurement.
{"formula": "TaW", "space_group": "P-1", "property": "plasma frequency and Fermi velocity", "method": {"name": "r²SCAN", "program": "The DFT code and BoltzTraP2 26.3.1", "known_error": "In our tests on 28 metals, its plasma frequencies missed the measured ones by 13% in the median and were mostly too high, most of all in the magnets Fe and FeSn, at 1.7 and 2.6 times the measured."}, "notes": ["BoltzTraP2 interpolated the bands from 9282 irreducible k-points. The sums over the Fermi surface are at 300 K, without spin–orbit coupling. The plasma frequency is Drude's, unscreened. All electrons are taken to have one mean free path λ, which isn't calculated. Correlations that make electrons heavier are left out."], "structure": {"cell": {"a": 5.365, "b": 5.59, "c": 9.528, "alpha": 72.94, "beta": 87.27, "gamma": 80.07}, "sites": [["Ta", "2i", 0.1188, 0.3795, 0.3725], ["Ta", "2i", 0.1294, 0.126, 0.8758], ["Ta", "2i", 0.1341, 0.8767, 0.3715], ["Ta", "2i", 0.3748, 0.8738, 0.6312], ["W", "2i", 0.1233, 0.6239, 0.88], ["W", "2i", 0.3724, 0.129, 0.122], ["W", "2i", 0.3791, 0.3769, 0.6254], ["W", "2i", 0.3797, 0.6269, 0.122]], "relaxed_in": "r²SCAN", "starting_structure": "a calculated one from the Alexandria database"}, "values": {"plasma_frequency_eV": 5.57, "rms_fermi_velocity_1e5_m_per_s": 5.08, "resistivity_times_mean_free_path_1e-16_ohm_m2": 9.09, "lowest_plasma_frequency_eV": 5.21, "highest_plasma_frequency_eV": 6.03, "resistivity_times_mean_free_path_along_best_axis_1e-16_ohm_m2": 7.99, "resistivity_times_mean_free_path_along_worst_axis_1e-16_ohm_m2": 10.1}, "ground_state": {"method": "r²SCAN", "program": "dft", "energy_above_hull_meV_per_atom": 37, "magnetic_order": "none"}, "notes_on_the_results": {"notes": ["The plasma frequency is 6.03 eV at 5° from b, 5.43 at 20° from the normal to the ab plane and 5.21 at 19° from the normal to the bc plane, with a root mean square of 5.57. On their own k-mesh, these sums have 0.77 states per eV and atom at the Fermi level.", "The resistivity times λ is 7.99 × 10⁻¹⁶ Ω m² at 8° from b, 9.46 at 14° from [101] and 10.1 at 24° from [10−1], with a harmonic mean of 9.09.", "The remaining notes are on the crystal's structure and ground state.", "The crystal lies 37 meV per atom above another structure of this formula, one from OQMD in space group Imma."]}, "run_times": {"this_property": ["r²SCAN single point with band energies, 22 runs (16 atoms, 196 k-points): from 32 s (bands at 162 k-points) to 66 s (bands at 928 k-points) on 16 vCPUs, summing to 19 min.", "BoltzTraP2, band interpolation and Boltzmann transport, 3 runs (16 atoms): from 6 s (11 bands, 162 irreducible k-points) to 12 s (12 bands, 1,202 irreducible k-points) on 4 vCPUs (AMD EPYC), summing to 27 s.", "BoltzTraP2, band interpolation and Boltzmann transport, 2 runs (16 atoms, 12 bands): 67 s (3,314 irreducible k-points) and 3.3 min (9,282 irreducible k-points) on 32 vCPUs (AMD EPYC).", "Together these used 7.5 vCPU-hours."]}}